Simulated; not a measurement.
{"material": "amorphous Hf₄₉Si₂₆La₂₅ oxide", "family": "amorphous high-κ oxides", "design": {"base": "Hf", "second": "Si", "second_percent": 26, "third": "La", "third_percent": 25, "fourth": null, "fourth_percent": 0, "nitrogen": 0}, "nominal_atomic_percent": {"Hf": 17.04, "La": 8.7, "O": 65.22, "Si": 9.04}, "method": "One cell of this glass, which learned potentials quenched from the melt and DFT then relaxed. One cell's values scatter about the glass's. Springs kept the hot anions from pairing. So fast a quench leaves more disorder than a real glass has, and the composition may really crystallise or unmix. VASP then calculated the cells in r²SCAN+rVV10 at one k-point, without spin. A learned potential proposes how the ions follow a strain or a field, and directions in which it slides are pinned. That can leave one cell's modulus a fifth too high. The moduli are Voigt's averages, an upper bound. Neighbours are counted within 1.32 times the cation's usual distance to its three nearest anions, and their means are over the cations. The mean bond length averages each kind of bond's median. The formation energy is from the elements' crystals and molecules, with no correction. The electrons' responses are plain r²SCAN's. The spectrum is of independent electrons on a finer mesh, with the empty bands raised by HSE06's shift. Tauc's line is fitted where α is 30,000 to 200,000 per cm, and no gap is given where it ends well below the cells' lowest transitions. The index is at 633 nm, from ε∞ in a finite field, with that spectrum's dispersion.", "check_against_measurements": {"summary": "Against measurements on dense films and bulk glasses of oxides and oxynitrides, this method's mean error, and its root-mean-square error in a change, were: density 1% low and 5% (45 cases); Young's modulus 18% low and 21% (29 cases); index 1% high and 3% (34 cases); dielectric constant κ 3% low and 37% (76 cases); Tauc gap 13% low and 23% (31 cases, and 1 with no value). Over amorphous materials of all sorts, they were 1% high and 2% for 50 bond lengths, and 1% high and 13% for 53 coordination numbers. No formation energy or thermal conductivity was compared.", "properties": {"density": {"bar": "met", "least_change_taken_as_resolved": "12%"}, "Young's modulus": {"bar": "missed, with an error in a change of 21% (23% among films), against a bar of 11% and 64% for predicting no change", "least_change_taken_as_resolved": "26%"}, "refractive index": {"bar": "missed, with an error in a change of 4.1% among films, against a bar of 3.5% and 19% for predicting no change", "least_change_taken_as_resolved": "7%"}, "dielectric constant κ": {"bar": "missed, with an error in a change of 37% (45% among films), against a bar of 15% and 90% for predicting no change", "least_change_taken_as_resolved": "57%"}, "Tauc gap": {"bar": "missed, with an error in a change of 23%, against a bar of 9% and 39% for predicting no change", "least_change_taken_as_resolved": "26%"}, "mean bond length": {"bar": "missed, with an error in a change of 2.7% among films, against a bar of 2% and 22% for predicting no change", "least_change_taken_as_resolved": "4%"}, "mean coordination number": {"bar": "missed, with an error in a change of 13% (15% among films), against a bar of 10% and 69% for predicting no change", "least_change_taken_as_resolved": "17%"}}}, "atoms_in_the_cell": {"Hf": 17, "La": 10, "O": 67, "Si": 9}, "density_g_per_cm3": 6.603, "youngs_modulus_gpa": 88.186, "mean_coordination": 5.861, "mean_bond_length_angstrom": 2.144, "formation_energy_ev_per_atom": -3.552, "static_dielectric_constant": 16.55, "refractive_index": 1.914, "tauc_gap_ev": 5.688, "bulk_modulus_gpa": 91.346, "shear_modulus_gpa": 32.927, "electronic_dielectric_constant": 3.574, "hse06_gap_between_levels_at_gamma_ev": 5.158, "failures": [], "structure_from_the_learned_potential": {"cubic_cell_side_angstrom": 11.318, "positions_angstrom": {"Hf": [[10.019, 6.006, 9.201], [4.739, 10.356, 2.422], [2.364, 0.587, 4.136], [9.491, 0.985, 8.827], [3.025, 8.844, 8.718], [6.214, 4.75, 10.887], [0.905, 6.257, 6.618], [6.088, 7.013, 3.041], [5.464, 2.309, 2.207], [7.725, 3.768, 7.954], [10.256, 3.102, 10.863], [9.9, 5.979, 1.499], [5.165, 7.947, 11.201], [1.355, 0.228, 9.362], [6.627, 6.935, 8.259], [8.737, 1.483, 5.745], [3.16, 7.974, 4.124]], "La": [[11.267, 3.22, 3.63], [3.614, 4.437, 4.984], [9.866, 9.167, 7.449], [0.888, 2.968, 7.327], [8.583, 5.813, 5.396], [4.997, 1.459, 8.716], [1.554, 9.429, 0.846], [6.904, 9.722, 5.465], [8.795, 0.821, 1.863], [2.883, 5.528, 9.301]], "O": [[6.025, 2.999, 0.5], [8.845, 10.789, 6.157], [6.187, 0.425, 2.111], [7.787, 1.743, 7.931], [7.724, 8.157, 7.138], [0.52, 8.557, 6.268], [4.123, 9.45, 0.817], [6.484, 8.728, 9.8], [2.205, 7.266, 7.914], [0.357, 5.427, 2.545], [3.667, 1.111, 1.987], [11.314, 4.636, 5.717], [0.025, 1.939, 9.661], [9.483, 3.923, 8.936], [6.784, 5.122, 3.348], [8.035, 4.819, 0.947], [6.773, 5.44, 6.98], [6.142, 3.601, 9.177], [4.073, 4.235, 10.911], [2.033, 2.469, 4.857], [3.336, 7.681, 10.403], [0.166, 7.316, 0.976], [4.492, 6.437, 4.047], [5.209, 2.779, 4.19], [6.293, 10.757, 7.696], [2.752, 10.069, 3.075], [8.353, 10.022, 3.018], [7.895, 5.835, 9.446], [3.006, 9.123, 5.705], [4.441, 10.345, 9.411], [1.122, 11.009, 5.335], [10.243, 1.842, 7.024], [1.669, 9.614, 9.935], [10.807, 10.308, 11.298], [2.041, 2.948, 0.755], [7.394, 7.557, 4.408], [10.429, 5.182, 11.074], [10.131, 6.641, 7.244], [7.523, 2.713, 2.632], [4.801, 2.151, 6.606], [3.899, 3.931, 2.29], [2.206, 5.485, 0.68], [8.876, 1.713, 10.685], [8.269, 3.546, 5.979], [2.066, 6.501, 4.982], [2.301, 7.48, 2.34], [1.192, 1.141, 2.533], [5.309, 6.266, 9.714], [8.873, 10.428, 9.376], [5.647, 6.337, 0.994], [2.15, 10.391, 7.645], [4.365, 0.344, 4.584], [9.284, 4.792, 3.139], [10.361, 2.722, 1.449], [11.068, 11.078, 8.312], [0.54, 5.273, 8.655], [2.532, 4.717, 7.023], [2.618, 1.619, 8.639], [9.686, 1.579, 4.007], [6.412, 8.717, 1.681], [8.694, 7.485, 1.932], [5.008, 8.378, 7.826], [9.869, 8.056, 9.89], [8.436, 9.635, 0.437], [6.804, 0.896, 5.196], [1.96, 0.428, 0.064], [5.059, 8.874, 3.768]], "Si": [[1.622, 9.755, 6.234], [2.196, 1.418, 1.277], [1.316, 6.405, 1.687], [7.847, 4.271, 2.498], [8.041, 8.978, 1.855], [5.709, 9.65, 8.658], [5.331, 1.532, 5.222], [9.575, 9.555, 10.58], [3.148, 4.156, 0.904]]}}, "structure_relaxed_by_dft": {"cubic_cell_side_angstrom": 11.307, "positions_angstrom": {"Hf": [[10.016, 5.991, 9.193], [4.731, 10.341, 2.409], [2.368, 0.592, 4.12], [9.477, 0.983, 8.813], [3.022, 8.847, 8.708], [6.205, 4.729, 10.887], [0.914, 6.254, 6.605], [6.059, 6.999, 3.035], [5.453, 2.302, 2.21], [7.718, 3.778, 7.94], [10.241, 3.097, 10.85], [9.897, 5.968, 1.502], [5.162, 7.931, 11.186], [1.35, 0.229, 9.36], [6.616, 6.932, 8.239], [8.731, 1.484, 5.75], [3.15, 7.979, 4.129]], "La": [[11.252, 3.219, 3.645], [3.63, 4.43, 4.979], [9.86, 9.151, 7.459], [0.897, 2.973, 7.329], [8.563, 5.828, 5.396], [5.006, 1.458, 8.732], [1.55, 9.414, 0.853], [6.915, 9.715, 5.433], [8.789, 0.82, 1.871], [2.887, 5.536, 9.288]], "O": [[6.002, 2.979, 0.493], [8.849, 10.782, 6.176], [6.171, 0.418, 2.078], [7.782, 1.752, 7.91], [7.73, 8.119, 7.089], [0.516, 8.561, 6.257], [4.112, 9.429, 0.807], [6.496, 8.712, 9.789], [2.189, 7.273, 7.904], [0.371, 5.411, 2.549], [3.642, 1.11, 2.006], [0.001, 4.633, 5.702], [0.024, 1.928, 9.649], [9.479, 3.907, 8.927], [6.755, 5.113, 3.347], [8.015, 4.814, 0.944], [6.737, 5.426, 6.965], [6.141, 3.597, 9.171], [4.066, 4.215, 10.885], [2.043, 2.478, 4.828], [3.337, 7.666, 10.372], [0.172, 7.303, 0.976], [4.484, 6.442, 4.094], [5.219, 2.78, 4.191], [6.279, 10.748, 7.678], [2.748, 10.044, 3.079], [8.32, 10.011, 3.04], [7.907, 5.823, 9.388], [3.014, 9.13, 5.72], [4.441, 10.328, 9.42], [1.124, 11.015, 5.328], [10.247, 1.84, 7.02], [1.667, 9.604, 9.933], [10.79, 10.315, 11.285], [2.023, 2.946, 0.767], [7.403, 7.553, 4.363], [10.41, 5.176, 11.061], [10.141, 6.636, 7.244], [7.505, 2.711, 2.627], [4.814, 2.147, 6.61], [3.903, 3.93, 2.281], [2.208, 5.482, 0.664], [8.857, 1.714, 10.669], [8.281, 3.552, 5.975], [2.041, 6.513, 4.961], [2.325, 7.463, 2.333], [1.162, 1.118, 2.531], [5.325, 6.256, 9.713], [8.848, 10.419, 9.371], [5.621, 6.318, 1.003], [2.14, 10.395, 7.649], [4.369, 0.342, 4.576], [9.267, 4.794, 3.146], [10.34, 2.732, 1.451], [11.045, 11.051, 8.313], [0.547, 5.233, 8.652], [2.544, 4.741, 7.008], [2.62, 1.628, 8.646], [9.667, 1.577, 4.005], [6.407, 8.691, 1.67], [8.717, 7.49, 1.92], [5.006, 8.366, 7.821], [9.85, 8.049, 9.889], [8.419, 9.654, 0.45], [6.813, 0.9, 5.182], [1.962, 0.427, 0.062], [5.06, 8.864, 3.758]], "Si": [[1.619, 9.765, 6.231], [2.172, 1.414, 1.284], [1.326, 6.394, 1.687], [7.832, 4.27, 2.502], [8.029, 8.968, 1.86], [5.711, 9.641, 8.656], [5.332, 1.528, 5.222], [9.553, 9.552, 10.577], [3.142, 4.148, 0.894]]}}, "run_times": ["melt and quench on the learned potential PET-MAD-S 1.6 (with VASP's single points, to correct its pressure), 6 runs (98 to 103 atoms): 5,070 to 8,109 s each on 4 vCPUs (AMD EPYC).", "r²SCAN+rVV10 relaxation in VASP, 6 runs (98 to 103 atoms): 339 to 1,768 s each on 16 vCPUs (AMD EPYC, Intel Xeon).", "r²SCAN response to a field in VASP, 4 runs (98 to 103 atoms): 2,153 to 2,302 s each on 16 vCPUs (AMD EPYC).", "r²SCAN+rVV10 force constants in VASP, 4 runs (98 to 103 atoms): 996 to 1,508 s each on 16 vCPUs (AMD EPYC).", "r²SCAN+rVV10 elastic constants in VASP, 6 runs (98 to 103 atoms): 1,143 to 2,001 s each on 16 vCPUs (AMD EPYC, Intel Xeon).", "HSE06 levels in VASP, 4 runs (98 to 103 atoms): 306 to 403 s each on 16 vCPUs (AMD EPYC).", "r²SCAN optical spectrum in VASP, 4 runs (98 to 103 atoms): 802 to 1,250 s each on 16 vCPUs (AMD EPYC, Intel Xeon)."]}